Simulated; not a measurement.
{"formula": "TiCl4", "space_group": "P2_1/c", "property": "relaxed structure and ground state", "method": {"name": "r²SCAN", "program": "dft", "in_general": "The crystal is relaxed with density functional theory in a plane-wave PAW code, using r²SCAN, a meta-GGA functional, with spin. DFT starts from a learned potential's guess (PET-MAD or PET-OMat) where that lies near the starting structure, and from the starting structure too where the guess goes far. A few collinear magnetic orders are tried wherever a moment survives, and the relaxation keeps the starting symmetry unless such an order lowers it. All this is at 0 K, for perfectly ordered crystals, without zero-point energy, spin–orbit coupling, a Hubbard U or long-range dispersion forces."}, "values": {"volume_Å3_per_atom": 31.97, "density_g_per_cm3": 1.97, "formation_energy_eV_per_atom": -1.84, "cohesive_energy_eV_per_atom": 3.81, "band_gap_eV": 3.72, "least_direct_gap_eV": 3.75, "magnetic_order": "none"}, "structure": {"cell": {"a": 9.919, "b": 6.63, "c": 9.94, "beta": 102.02}, "sites": [["Ti", "4e", 0.2493, 0.0767, 0.3668], ["Cl", "4e", 0.073, 0.0748, 0.195], ["Cl", "4e", 0.1944, 0.5768, 0.0411], ["Cl", "4e", 0.3082, 0.1136, 0.9225], ["Cl", "4e", 0.4205, 0.5793, 0.8063]], "relaxed_in": "r²SCAN", "starting_structure": "a measured one from the Crystallography Open Database", "before_relaxation": {"space_group": "P2_1/c", "cell": {"a": 9.67, "b": 6.474, "c": 9.682, "beta": 102.17}, "sites": [["Ti", "4e", 0.2491, 0.0767, 0.3667], ["Cl", "4e", 0.0686, 0.0749, 0.1911], ["Cl", "4e", 0.1932, 0.5797, 0.0447], ["Cl", "4e", 0.3102, 0.1077, 0.9235], ["Cl", "4e", 0.4228, 0.5833, 0.8043]]}}, "measured": ["Measured at 150 K: a = 9.670 Å, b = 6.474 Å, c = 9.682 Å and β = 102.17° (Dawson et al., Acta Crystallographica E, 2002; COD 2201249). The relaxed volume is 7.9% larger. In the measured cell, the relaxed fractional coordinates put every atom within 0.06 Å of its measured place."], "notes_on_the_results": {"notes": ["Relaxed TiCl₄: space group P2_1/c, 20 atoms in the primitive cell, 31.97 Å³ per atom, 1.97 g/cm³", "Neighbours: Ti has 4 Cl (3 at 2.17 and 1 at 2.18 Å) [TiCl₄ tetrahedron]. Cl1 has 1 Ti at 2.17 Å. Cl2 has 1 Ti at 2.17 Å. Cl3 has 1 Ti at 2.17 Å. Cl4 has 1 Ti at 2.18 Å.", "The strongest bonds, judged by their lengths, form separate TiCl₄ groups, and the shortest contact between those is Cl–Cl at 3.84 Å.", "Formation energy: −1.840 eV per atom, from ω-Ti (space group P6/mmm, lower in r²SCAN than its usual form) and Cl₂ molecules.", "Cohesive energy: 3.81 eV per atom, from free atoms. The elements' own are Ti 4.68, Cl 1.30. The calculated values leave out spin–orbit coupling, which lowers the cohesive energy of this crystal by 0.03 eV per atom, to 3.78. That estimate has only the changes in the elements' own cohesive energies.", "Magnetism: no moments survive from a start with parallel spins.", "Band gap (r²SCAN): 3.72 eV, indirect, from the zone-boundary point k = (0.5, 0, 0) to the zone-boundary point k = (0, 0.5, 0.5). The least direct gap is 3.75 eV, at a point near k = (0, 0.43, 0). Here k is in the reciprocal axes of the conventional cell."]}, "run_times": {"this_calculation": ["r²SCAN single point (20 atoms, 18 k-points, spin-polarised): 17 s on 4 vCPUs (AMD EPYC).", "r²SCAN relaxation, 2 runs (20 atoms): 9 s (18 k-points, 7 steps) and 9 s (60 k-points, 2 steps) on 16 vCPUs (Intel Xeon).", "r²SCAN single point with band energies, 2 runs (20 atoms, 18 k-points): 13 s (bands at 67 k-points) and 23 s (bands at 80 k-points) on 16 vCPUs (AMD EPYC).", "r²SCAN single point with band energies, 2 runs (20 atoms, 18 k-points): 10 s (bands at 10 k-points) and 10 s (bands at 5 k-points) on 4 vCPUs (AMD EPYC).", "Together these used 17 vCPU-minutes."]}}